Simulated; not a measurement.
{"formula": "In4Se3S", "space_group": "P6_3mc", "property": "Pockels effect", "method": {"name": "r²SCAN perturbation theory for χ⁽²⁾, the Raman tensors and the Born charges, and r²SCAN+rVV10 finite displacements for the vibrations at Γ, in a clamped cell at 0 K and at low optical frequency", "program": "The DFT code for χ⁽²⁾, the Raman tensors and the refractive indices for the vibrations, the Born charges and the clamped permittivity for the crystal's structure, with our own scripts for combining those by Veithen, Gonze and Ghosez's formula", "known_error": "In our tests on three crystals whose gaps in r²SCAN are under 1.5 eV, CdSe's r was 0.9 times the measured one, GaAs's 1.4 times, and CuCl's had the wrong sign."}, "notes": ["r is in Voigt's notation, with x along a and z along c. Symmetry gives the entries that aren't listed, and all change sign in the inverted crystal.", "Each largest value is over all polarisations of the light and directions of the field. The field's sense, which isn't given, is the one that makes r positive, and its parts' signs follow that.", "A field E changes the refractive index n by −n³rE/2."], "caution": "The crystal's structure or ground state is in some doubt; see the notes after the results.", "structure": {"cell": {"a": 3.981, "c": 33.458}, "sites": [["In", "2a", 0, 0, 0], ["In", "2a", 0, 0, 0.0834], ["In", "2b", "1/3", "2/3", 0.2467], ["In", "2b", "1/3", "2/3", 0.3299], ["Se", "2a", 0, 0, 0.2083], ["Se", "2a", 0, 0, 0.3684], ["Se", "2b", "1/3", "2/3", 0.9615], ["S", "2b", "1/3", "2/3", 0.1164]], "relaxed_in": "r²SCAN+rVV10", "starting_structure": "a calculated one, made by putting other elements into a structure from the Materials Project or the Crystallography Open Database and relaxing it with the learned potential PET-OMat"}, "values": {"largest_r_pm_per_V": 0.36, "largest_n3r_pm_per_V": 6.53, "largest_n3r_over_the_permittivity_along_the_field_pm_per_V": 0.86, "of_the_largest_r": {"light_polarised": "at θ = 59° from z, at any φ", "field": "at θ = 53° from z and at the light's φ", "electrons_part_pm_per_V": 0.43, "ions_part_pm_per_V": -0.08, "clamped_permittivity_along_the_field": 9.28, "vibrations_that_give_most": [{"frequency_cm-1": 177, "part_pm_per_V": -0.34, "kinetic_energy": "61% on Se and 39% on In"}, {"frequency_cm-1": 245, "part_pm_per_V": 0.23, "kinetic_energy": "80% on S and 20% on In"}, {"frequency_cm-1": 267, "part_pm_per_V": 0.16, "kinetic_energy": "67% on S and 32% on In"}]}, "of_the_largest_n3r_over_the_permittivity": {"light_polarised": "at θ = 90° from z, at any φ", "field": "along c", "refractive_index": 2.662, "r_pm_per_V": 0.34, "electrons_part_pm_per_V": 0.36, "ions_part_pm_per_V": -0.03, "clamped_permittivity_along_the_field": 7.34, "vibrations_that_give_most": [{"frequency_cm-1": 267, "part_pm_per_V": 0.21, "kinetic_energy": "67% on S and 32% on In"}, {"frequency_cm-1": 217, "part_pm_per_V": -0.13, "kinetic_energy": "51% on In and 42% on Se"}]}, "r_pm_per_V": {"r13": 0.34, "r51": 0.32, "r33": -0.13}, "electrons_parts_pm_per_V": {"r13": 0.36, "r51": 0.39, "r33": 0.0}, "ions_parts_pm_per_V": {"r13": -0.03, "r51": -0.07, "r33": -0.13}, "refractive_indices_for_light_polarised": {"across c": 2.662, "along c": 2.568}}, "ground_state": {"method": "r²SCAN+rVV10", "program": "dft", "energy_above_hull_meV_per_atom": 8, "magnetic_order": "none"}, "notes_on_the_results": {"notes": ["The electrons' response keeps r²SCAN's own gap, which is about 0.9 eV on its k-mesh, though a mesh can miss the band edges. The cell is clamped, as above its acoustic resonances, so the part that a piezoelectric strain adds is left out.", "The product n³r is largest for about the same light and field as r.", "The structure was relaxed with older ones. The vibrations and the Born charges have the older ones too.", "The remaining notes are on the crystal's structure and ground state.", "At its size, the gap in r²SCAN+rVV10 is typically 20 to 40% too narrow, by our tests, and can be under half the real one."]}, "run_times": {"this_property": ["r²SCAN+rVV10 finite-difference Γ-point phonons with their ground state (16 atoms, 64 k-points): 9.3 min on 4 vCPUs (Intel Xeon 6975P-C).", "r²SCAN DFPT permittivity and Born charges with their ground state (16 atoms, 64 k-points, further k-points of its own for the field's response): 2.7 min on 4 vCPUs (AMD EPYC 9R05).", "r²SCAN DFPT Raman tensors and χ⁽²⁾ with their ground state (16 atoms, 36 k-points, further k-points of its own for the field's response): 17 min on 16 vCPUs (Intel Xeon).", "Together these used 5.2 vCPU-hours."]}}